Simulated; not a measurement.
{"formula": "CuAuGa2S4", "space_group": "I-4", "property": "effective masses", "method": {"name": "r²SCAN without spin–orbit coupling or phonons, as the bare bands' conductivity masses, averaged over each edge's carriers at 300 K", "program": "The DFT code and BoltzTraP2 26.3.1"}, "notes": ["A carrier's mass is the harmonic mean over directions.", "The distance to the next band is the least at one k-point, among the states within 0.1 eV of the edge.", "Spin–orbit coupling on its heavy atoms can change the masses markedly.", "The remaining notes are on the crystal's structure and ground state.", "r²SCAN puts Cu's and Ag's filled d levels too high, so such a compound's gap is typically 0.6 to 1.1 eV too narrow, and can close."], "caution": "Some of these results are doubtful; see the notes after them.", "values": {"electron_mass_mₑ": 0.15, "electron_masses_by_direction_mₑ": {"in the ab plane": 0.15, "along c": 0.14}, "electron_density_of_states_mass_mₑ": 0.14, "effective_density_of_conduction_states_at_300_K_per_cm3": 1.3e+18, "conduction_bottom_at": "Γ", "distance_to_the_next_conduction_band_eV": 1.81, "hole_mass_mₑ": 1.0, "hole_masses_by_direction_mₑ": {"in the ab plane": 1.3, "along c": 0.73}, "hole_density_of_states_mass_mₑ": 1.2, "effective_density_of_valence_states_at_300_K_per_cm3": 3.3e+19, "valence_top_at": "Γ", "distance_to_the_next_valence_band_eV": 0.09}, "structure": {"cell": {"a": 5.471, "c": 10.604}, "sites": [["Cu", "2a", 0, 0, 0], ["Au", "2c", 0, 0.5, 0.25], ["Ga", "2b", 0, 0, 0.5], ["Ga", "2d", 0, 0.5, 0.75], ["S", "8g", 0.2348, 0.2662, 0.882]], "relaxed_in": "r²SCAN", "starting_structure": "a calculated one from the Open Quantum Materials Database"}, "ground_state": {"method": "r²SCAN", "program": "dft", "energy_above_hull_meV_per_atom": 60, "magnetic_order": "none"}, "notes_on_the_results": {"notes": ["The gap of these bands, 0.81 eV, is well under HSE06's with spin–orbit coupling, 1.59, so a light band's mass is probably too light."], "on_the_method": {"known_error": "These bands' gap is far from HSE06's, which our tests don't cover, and a light band's mass can then be off by a factor of two or more."}}, "run_times": {"this_property": ["r²SCAN single point with band energies, 2 runs (8 atoms, 128 k-points): 19 s (bands at 82 k-points) and 21 s (bands at 67 k-points) on 4 vCPUs (AMD EPYC).", "r²SCAN single point with band energies, 4 runs (8 atoms, 128 k-points): from 10 s to 19 s (both of those: bands at 320 k-points) on 16 vCPUs (AMD EPYC), summing to 61 s.", "BoltzTraP2, band interpolation and Boltzmann transport (8 atoms, 4 bands, 641 irreducible k-points): 27 s on 4 vCPUs (AMD EPYC).", "Together these used 21 vCPU-minutes."]}}